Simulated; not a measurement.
{"formula": "Li3PaZr2S6", "space_group": "C2/m", "property": "magnetic ground state among collinear orders", "method": {"name": "r²SCAN", "program": "dft", "known_error": "On compounds of Ce, Yb and the actinides in our tests, it told rightly whether a magnet has a net moment or is an antiferromagnet in 29 of 41, and gave moments to 30 of 43 that have no magnetic order. Its competing phases and elements may have used any of our builds. Put on one zero, their energies agreed within 0.13 meV per atom in nine of ten, but about one magnetic run in fifty ended in another state."}, "notes": ["The moments are spins alone, and a site's is that within a sphere whose radius is about 0.4 of its atom's shortest bond.", "The values with spin–orbit coupling rest on a further run, with no atom moved and the spins started along c. All the others leave it out.", "Few compounds of Pa have been made, so a missing competing phase is likelier than usual.", "A partly filled 5f shell has several states in r²SCAN, and a calculation can end in one that is up to 0.1 eV per atom above the lowest, with another gap and another ranking of the magnetic orders. In our tests, r²SCAN's volumes for metals with moments on uranium, plutonium or americium ran from 6% too small to 15% too large.", "DFT can miss strong correlation in the 5f bands of protactinium, so the real states at the Fermi level may be quite different.", "r²SCAN can give a metal moments that are too large, or that the real one lacks, and can choose the wrong order."], "caution": "Some of these results are doubtful; see the notes after them.", "structure": {"cell": {"a": 6.39, "b": 11.061, "c": 6.668, "beta": 108.53}, "sites": [["Li", "2a", 0, 0, 0], ["Li", "4g", 0, 0.3321, 0], ["Pa", "2d", 0, 0.5, 0.5], ["Zr", "4h", 0, 0.1688, 0.5], ["S", "4i", 0.2416, 0, 0.7517], ["S", "8j", 0.2444, 0.1706, 0.2465]], "relaxed_in": "r²SCAN", "starting_structure": "a calculated one from the Alexandria database"}, "values": {"magnetic_order": "antiferromagnetic", "kind_of_order_is_decided_in_this_method": true, "net_moment_μB_per_formula_unit": 0.0, "site_moments_μB": {"Pa": [0.63, -0.63], "Zr": [0.34, -0.34]}, "with_spin_orbit": {"sizes_of_spin_moments_μB": {"Pa": 0.51, "Zr": 0.33}}, "without_it_on_the_same_k_points": {"sizes_of_spin_moments_μB": {"Pa": 0.62, "Zr": 0.34}}, "list_of_orders": [{"order": "spins opposed in none of the Zr–Zr pairs at 3.65 Å, 1/3 of the Pa–Zr pairs at 3.68 Å, all of the Zr–Zr pairs at 3.70 Å and all of the Pa–Pa pairs at 6.66 Å", "energy_meV_per_magnetic_atom": -5.1}, {"order": "the ground state's order (spins opposed in all of the Zr–Zr pairs at 3.65 Å, 1/3 of the Pa–Zr pairs at 3.68 Å, half of the Zr–Zr pairs at 3.70 Å and none of the Pa–Pa pairs at 6.66 Å)", "energy_meV_per_magnetic_atom": -4.5}, {"order": "spins opposed in none of the Zr–Zr pairs at 3.65 Å, 1/3 of the Pa–Zr pairs at 3.68 Å, all of the Zr–Zr pairs at 3.70 Å and none of the Pa–Pa pairs at 6.66 Å", "energy_meV_per_magnetic_atom": -2.3}, {"order": "parallel spins (0.2 μB on Zr)", "energy_meV_per_magnetic_atom": 0}]}, "ground_state": {"method": "r²SCAN", "program": "dft", "energy_above_hull_meV_per_atom": 31}, "notes_on_the_results": {"notes": ["By their coarse meshes of k-points, the list's energies can be several meV off.", "The moments on protactinium are the spins alone, without the orbital moment, which opposes the spin and is usually as large or larger. The real moments on protactinium, and their order, may be quite different, and in many such metals they vanish.", "Spins are opposed in half of the Zr–Zr pairs at 3.67 Å and in half of the Pa–Zr pairs at 3.70 Å. The spins form (110) layers 1.8 Å apart, three up and three down.", "This is the lowest state found from 15 collinear starts. The list's distances and energies, per Pa or Zr atom, are from rougher runs with fewer k-points, on the structure relaxed from parallel spins. With the two compared states relaxed and with the full k-points, this state lies 8.7 meV per Pa or Zr atom below parallel spins. The order that is lowest in the list has no final run to set against this one, so the pattern of the opposed spins is in doubt. The list leaves out further states, from −1.1 up.", "In its magnetic order, a distortion shifts atoms by up to 0.05 Å, which is averaged out in the structure that is given. Before that averaging, Zr has 6 S (2 at 2.62, 2 at 2.64 and 2 at 2.66 Å)."]}}